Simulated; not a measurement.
{"formula": "Cu3FeS8", "space_group": "R-3", "property": "plasma frequency and Fermi velocity", "method": {"name": "r²SCAN", "program": "The DFT code and BoltzTraP2 26.3.1", "known_error": "In our tests on 28 metals, its plasma frequencies missed the measured ones by 13% in the median and were mostly too high, most of all in the magnets Fe and FeSn, at 1.7 and 2.6 times the measured."}, "notes": ["BoltzTraP2 interpolated the bands from 178 irreducible k-points. The sums over the Fermi surface are at 300 K, without spin–orbit coupling. The plasma frequency is Drude's, unscreened. All electrons are taken to have one mean free path λ, which isn't calculated. Correlations that make electrons heavier are left out."], "values": {"plasma_frequency_eV": 3.34, "rms_fermi_velocity_1e5_m_per_s": 4.26, "resistivity_times_mean_free_path_1e-16_ohm_m2": 19.8, "lowest_plasma_frequency_eV": 3.24, "highest_plasma_frequency_eV": 3.39, "resistivity_times_mean_free_path_along_best_axis_1e-16_ohm_m2": 19.4, "resistivity_times_mean_free_path_along_worst_axis_1e-16_ohm_m2": 20.5}, "structure": {"cell": {"a": 8.005, "c": 9.92}, "sites": [["Cu", "9d", 0.5, 0, 0.5], ["Fe", "3b", 0, 0, 0.5], ["S", "6c", 0, 0, 0.1014], ["S", "18f", 0.0289, 0.2538, 0.3732]], "relaxed_in": "r²SCAN", "starting_structure": "a calculated one from the Materials Project"}, "ground_state": {"method": "r²SCAN", "program": "dft", "energy_above_hull_meV_per_atom": 21, "magnetic_order": "none"}, "notes_on_the_results": {"notes": ["The plasma frequency is 3.39 eV in the ab plane and 3.24 along c, with a root mean square of 3.34. On their own k-mesh, these sums have 0.36 states per eV and atom at the Fermi level.", "The resistivity times λ is 19.4 × 10⁻¹⁶ Ω m² in the ab plane and 20.5 along c, with a harmonic mean of 19.8."]}, "run_times": {"this_property": ["r²SCAN single point with band energies, 3 runs (12 atoms, 250 k-points): from 9 s (bands at 178 k-points) to 17 s (bands at 320 k-points) on 16 vCPUs (AMD EPYC), summing to 36 s.", "BoltzTraP2, band interpolation and Boltzmann transport, 2 runs (12 atoms, 4 bands): 2 s (78 irreducible k-points) and 2 s (178 irreducible k-points) on 4 vCPUs (AMD EPYC).", "Together these used 9.9 vCPU-minutes."]}}